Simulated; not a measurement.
{"step": "SiBr* → Br* + Si*", "face": "Mo₅Si₃(110)", "about": "Part of a network of reactions for the thermal atomic layer deposition of Mo5Si3 on itself. The slab was cut from the crystal at rev-vdW-DF2's lattice (a = 9.661, c = 4.905 Å), and is 6.8 Å thick, with its lowest 39% of atoms held and Si outermost. In rev-vdW-DF2 it had the lowest surface energy of 18 endings of 3 low-index faces that aren't polar, each in its smallest cell, at chemical potentials midway between those of the film's equilibria with its two neighbouring solids. In rev-vdW-DF2's tests of this slab with Cl, CO and an adatom, a finer k-mesh than the energies' moved an energy of adsorption by up to 0.01 eV (0.7%), a wider cell (where the site was the same) by 0.010 eV (0.5%), and more held layers by 0.11 eV (5.8%), where the percentages are of those energies' mean size.", "method": "Plane-wave PAW DFT in our DFT code. rev-vdW-DF2 made the structures and vibrations, from starts that learned potentials proposed, and r²SCAN+rVV10, optB88-vdW and RPBE are single points on those structures. optB88-vdW is close kin to rev-vdW-DF2, so their agreement shows little, and RPBE has no dispersion, so it binds large fragments too weakly. A star marks what is adsorbed. Each fragment is alone in its cell on a clean face, where a film that grows is crowded and rough. Energies are electronic, with no zero-point energy unless they say so. The slab is Mo30Si24, with its lowest 21 atoms held, in a cell of 1.01 nm² by 22.5 Å, with a dipole correction. Its k-mesh is 2×2 shifted for structures and 3×3 for energies, which are extrapolated from a Gaussian smearing of 0.2 eV. Each energy had a search for lower electronic states. rev-vdW-DF2's also tested for a magnet, and the other methods have spin only where it found one. Wavenumbers are with the slab held still, so by the reduced mass the stretch of a bond to one of its atoms is too low, by up to about half where that atom is much the lighter. Reactants and products are each at their lowest found, and apart, from runs that aren't among those timed here. Atoms count as bonded within 1.22 times the sum of their covalent radii plus 0.1 Å, and hollows of different stacking aren't told apart.", "search": "The learned potential PET-MAD began 18 scans and 40 guesses with the bonds half made, and refined the lowest, which it also tried at 24 other places. Another learned potential climbed from 32 copies of the lowest tops. DFT tried 3 of the lowest paths, and a lower one may exist. Moves between sites and conformers are taken to be faster than the step. One calculator jumped between all these structures, which is the likely cause of any warning on its trajectory's energy.", "known_errors": ["Against 15 barriers of small molecules on Ru, Rh, Ir and NiAl, derived from measurements (three are those of functionals that match molecular beams, one of them RPBE), the mean absolute error was 0.41 eV (46% of the mean size) in rev-vdW-DF2, 0.50 (55%) in r²SCAN+rVV10, 0.35 (39%) in optB88-vdW and 0.16 (18%) in RPBE. On average rev-vdW-DF2 put the 7 from the gas 0.56 eV (77%) too low, the 5 splittings on the surface 0.29 eV (31%) too low and the 3 recombinations 0.28 eV (22%) too high. In rev-vdW-DF2, 29 differences between them of over 0.2 eV (0.87 on average) were 58% off, and 86% had the right sign. So rev-vdW-DF2 missed our pass mark (0.2 eV and 25%, with differences under 50% off and 85% right in sign). RPBE met it. Trends between faces are barely tested. No measured case had a halogen, a precursor or a large ligand, or was on Mo or a silicide.", "A random 162 steps were searched again on PET-MAD alone, about three times as hard and from another seed. In rev-vdW-DF2 its top was over 0.1 eV lower (about 14% of a typical barrier) in 24, and that much higher in 11. Only 10 of the lower ones were converged saddles that lead to the products, and those were at most 0.5 eV lower.", "As a test of the program alone, VASP made r²SCAN+rVV10 single points on the same structures for 1099 steps of smaller fragments without spin. Its barriers differed from our DFT code's by a mean 0.004 eV (0.6% of their mean size), and by at most 0.03."], "outcome": "The top is a saddle that was converged on DFT's forces, with a negative curvature along its mode. DFT relaxations from its two sides gave the structures before and after it. Those could stop at 0.05 eV/Å, so either may be a shelf and no true minimum.", "top_above_the_reactants_eV": {"rev-vdW-DF2": 0.75, "r²SCAN+rVV10": 0.92, "optB88-vdW": 0.75, "RPBE": 1.0, "range": "0.25 eV, 29% of their mean size (0.17 eV without RPBE)"}, "reaction_energy_eV": {"rev-vdW-DF2": -0.26, "r²SCAN+rVV10": -0.26, "optB88-vdW": -0.2, "RPBE": -0.1, "range": "0.16 eV, 78% of their mean size (0.06 eV without RPBE)", "signs": "agree"}, "rates": {"about": "By transition-state theory, at kT/h over the highest in free energy of the top and the two sides, with no tunnelling, diffusion or count of equivalent paths. Where two fragments meet, a constant is per site, and is to be multiplied by both coverages. The adsorbate's atoms vibrate harmonically on a rigid slab, with imaginary modes and those under 50 cm⁻¹ raised to that, which understates the entropy of what is loosely bound.", "°C": [200, 300, 400], "forward": {"rev-vdW-DF2_zero_point_change_to_the_top_eV": -0.02, "rev-vdW-DF2_prefactor_over_the_top_at_300_°C_per_s": "3.3e+12", "log10_rate_constant_per_s": {"rev-vdW-DF2": [4.7, 6.1, 7.1], "r²SCAN+rVV10": [2.9, 4.6, 5.8], "optB88-vdW": [4.7, 6.1, 7.1], "RPBE": [2.0, 3.9, 5.2], "range": [2.7, 2.2, 1.9], "range_without_RPBE": [1.8, 1.5, 1.3]}}, "backward": {"rev-vdW-DF2_zero_point_change_to_the_top_eV": -0.01, "rev-vdW-DF2_prefactor_over_the_top_at_300_°C_per_s": "5.1e+12", "log10_rate_constant_per_s": {"rev-vdW-DF2": [2.1, 3.9, 5.3], "r²SCAN+rVV10": [0.2, 2.4, 4.0], "optB88-vdW": [2.7, 4.5, 5.7], "RPBE": [1.1, 3.1, 4.6], "range": [2.5, 2.1, 1.7], "range_without_RPBE": [2.5, 2.1, 1.7]}}}, "in_rev-vdW-DF2": {"apart": {"SiBr*": "Si to 2 Mo and 1 Si", "Br*": "Br to 2 Mo", "Si*": "Si to 3 Mo and 3 Si"}, "along_the_path": {"before": {"eV_against_the_top_on_the_structures_mesh": -0.72, "parting_Si1–Br2_Å": 2.23, "bonded": "Si to 2 Mo and 1 Si"}, "top": {"eV_against_the_top_on_the_structures_mesh": 0.0, "parting_Si1–Br2_Å": 2.64, "bonded": "Si to 2 Mo and 1 Si; Br to 1 Si"}, "after": {"eV_against_the_top_on_the_structures_mesh": -0.92, "parting_Si1–Br2_Å": 4.28, "bonded": "Si to 2 Mo and 1 Si; Br to 2 Mo"}}, "at_the_top": {"bonds_to_the_slab_Å": {"Si1–Mo(s)": [2.49, 2.49], "Si1–Si(s)": [2.67], "Br2–Si(s)": [2.83]}, "own_bonds_Å": {"Si1–Br2": 2.64}, "bader_charge_e": -0.34, "bader_charges_e": {"Si1": 0.15, "Br2": -0.48}, "work_function_eV": {"clean": 4.92, "with_it": 4.96}, "d_band_centre_of_the_bonded_atoms_when_clean_eV": -0.32, "largest_move_of_a_slab_atom_Å": 0.17, "wavenumbers_cm-1": "92i 48 81 150 229 277", "structure_Å": "Si1 0.00 0.00 1.03; Br2 1.89 -1.75 1.65; Si(s) 1.23 -1.14 -1.04; Mo(s) 0.47 1.52 -0.88; Mo(s) -1.49 -0.58 -0.88"}}, "run_times": ["a search for a fragment's poses with the learned potential PET-MAD (56 atoms): 103 s on 16 vCPUs (Intel Xeon).", "a search for a step's saddles with the learned potential PET-MAD (56 atoms): 897 s on 16 vCPUs (AMD EPYC).", "rev-vdW-DF2 search for a saddle and its ends in our DFT code, with the learned potential PET-MAD choosing the steps, 2 runs (56 atoms): 418 to 566 s each on 16 vCPUs (AMD EPYC, Intel Xeon).", "rev-vdW-DF2 relaxation of a slab in our DFT code (54 atoms): 20 s on 16 vCPUs (AMD EPYC).", "rev-vdW-DF2 single point on a slab in our DFT code, with a search for lower electronic states, 3 runs (54 to 56 atoms): 14 to 196 s each on 16 vCPUs (AMD EPYC, Intel Xeon).", "r²SCAN+rVV10 single point on a slab in our DFT code, with a search for lower electronic states, 2 runs (54 to 56 atoms): 78 to 105 s each on 16 vCPUs (AMD EPYC, Intel Xeon).", "optB88-vdW single point on a slab in our DFT code, with a search for lower electronic states, 2 runs (54 to 56 atoms): 19 to 28 s each on 16 vCPUs (AMD EPYC).", "RPBE single point on a slab in our DFT code, with a search for lower electronic states, 2 runs (54 to 56 atoms): 15 to 16 s each on 16 vCPUs (AMD EPYC).", "searches for saddles and their ends with a learned potential, and not DFT (56 atoms): 19 s on one shared H100.", "rev-vdW-DF2 force constants of an adsorbate by finite differences in our DFT code (56 atoms): 102 s on 16 vCPUs (AMD EPYC)."]}